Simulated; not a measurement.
{"formula": "GdSbI6", "space_group": "C2", "property": "Mössbauer parameters", "of": {"nucleus": "121Sb"}, "method": {"name": "r²SCAN+rVV10", "program": "dft", "known_error": "In our tests its isomer shifts missed 16 measured ones by 0.5 mm/s on average, and its quadrupole couplings missed 83 measured ones of various elements, three of them Sb's, by 10% in the median."}, "notes": ["The parameters are for atoms at rest. Velocities are for the γ ray of 37.13 keV. The coupling is eQVzz, for the ground level's tabulated quadrupole moment Q of −543 mb (Stone, IAEA, INDC(NDS)-0833, 2021).", "The hyperfine field rests on the calculated magnetic order, leaves out its orbital and dipolar parts, and isn't given as a value. At Sb in Pd₂MnSb it was 15% too large (Phys. Rev. C 13, OSTI 7362589).", "The isomer shift is against InSb, from the density at the nucleus by a straight line that is fitted to the measured shifts of 16 sites. In our tests that line put InSb itself at +0.47 mm/s, and not at zero. How well it ranks similar crystals hasn't been tested.", "Spin–orbit coupling is left out, which can move the gradients at and beside Gd, Sb and I. In our tests it moved some heavy elements' by next to nothing, and Bi's in Bi₂Se₃ by over half.", "The gradients are those of the magnetic state, whose order, uneven filling of the orbitals or slight distortion can give a site a gradient or an asymmetry that the structure's symmetry forbids.", "The remaining notes are on the crystal's structure and ground state.", "The gap of a halide in r²SCAN+rVV10 is typically 25 to 35% too narrow, by our tests.", "With spin–orbit coupling a gap in r²SCAN+rVV10 is usually too narrow, so it needn't be nearer the real one than the gap without.", "r²SCAN+rVV10 can choose the wrong magnetic order, or give one to a crystal that really has none."], "caution": "The crystal's structure or ground state is in some doubt; see the notes after the results.", "structure": {"cell": {"a": 7.519, "b": 13.012, "c": 7.381, "beta": 109.67}, "sites": [["Gd", "2a", 0, 0, 0], ["Sb", "2a", 0, 0.6667, 0], ["I", "4c", 0.2426, 0.8324, 0.2557], ["I", "4c", 0.246, 0.6648, 0.7494], ["I", "4c", 0.2499, 0.0036, 0.7484]], "relaxed_in": "r²SCAN+rVV10", "starting_structure": "a calculated one from the Open Quantum Materials Database"}, "values": {"sites": {"Sb": {"isomer_shift_mm_per_s": -8.44, "quadrupole_coupling_mm_per_s": 0.56, "Vzz_1e21_V_per_m2": -1.27, "asymmetry": 0.36, "Vzz_axis": "at 44° to its shortest bond (to I)", "contact_hyperfine_field_T": null}}}, "ground_state": {"method": "r²SCAN+rVV10", "program": "dft", "energy_above_hull_meV_per_atom": 4, "magnetic_order": "ferromagnetic", "kind_of_order_is_decided_in_this_method": false}, "notes_on_the_results": {"notes": ["At Sb the calculation gives a contact hyperfine field of −4.0 T, counted as positive along the crystal's net spin moment.", "By Löwdin's projections, Sb's valence shell holds 1.98 s and 2.41 p electrons, of which the p orbital along the axis of Vzz holds 0.81 electrons, and the two across it 0.80 each on average. These counts move charge from anions to cations, so they compare only between sites with like neighbours, and to about 0.03 electron. In our tests an imbalance of under 0.2 electron followed the gradient poorly. In a few test crystals an s electron was worth about −19 mm/s of shift, and a p electron +1.", "The remaining notes are on the crystal's structure and ground state.", "The magnetic order is undecided, since the lowest states are too close to rank with confidence. The spins lie 7.4 Å or more apart and hardly couple, so they would be paramagnetic at all but the lowest temperatures."]}, "run_times": {"this_property": ["r²SCAN+rVV10 single point with electric field gradients (8 atoms, 180 k-points, spin-polarised): 2.3 min on 16 vCPUs (Intel Xeon).", "r²SCAN+rVV10 single point (8 atoms, 180 k-points, spin-polarised): 56 s on 16 vCPUs (AMD EPYC).", "Together these used 52 vCPU-minutes."]}}